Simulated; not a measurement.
{"formula": "Y2Rh9B6", "space_group": "P6/mmm", "property": "orbital make-up of the electronic states", "method": {"name": "r²SCAN, with Löwdin's projections of the states", "program": "our DFT code", "known_error": "In our tests on 61 crystals, our DFT code and VASP agreed within 0.05 eV on a centre and 1 point on a share nine times in ten, but another choice of orbitals often changes a share by 10 to 60% of itself, and typically moves a centre by 0.1 eV, or by 0.3 for an early metal's d and 0.7 for a metal's p."}, "notes": ["Our DFT code projects the states on free atoms' orbitals, made orthogonal by Löwdin's method, and our own script averages over energy, so counts and shares are approximate.", "A shell's centre is the mean energy of the middle 80% of its filled states, over all its element's atoms, and its marks are the means around their 10% and 90% points. Its count includes its share of the bonds, so a formally empty shell has one too.", "Energies are from the Fermi level, and states are counted down to −12 eV, or −17 for Y 4d and B 2p. A shell may have gaps between its marks, so its centre is a mean and needn't be a level. Weight in a distant band can pull a mark far out, and the centre too.", "Densities of states are of both spins, and are converged to about 5%, except beside narrow peaks and in dips. Those at the Fermi level are averaged over about 0.1 eV, so beside a steep edge they take in its tail.", "The rest of the states lies in shells that aren't named, such as most elements' outer s, or in no orbital, as between the atoms. Most metals' empty p shells aren't projected on, so their neighbours' counts and shares take in part of that weight.", "The d shell of Y is wide enough to take in part of the neighbours' states, so its weight in the filled states and at the Fermi level can be too high."], "structure": {"cell": {"a": 5.568, "c": 8.519}, "sites": [["Y", "2e", 0, 0, 0.2062], ["Rh", "3f", 0.5, 0, 0], ["Rh", "6i", 0.5, 0, 0.3359], ["B", "2d", "1/3", "2/3", 0.5], ["B", "4h", "1/3", "2/3", 0.1675]], "relaxed_in": "r²SCAN", "starting_structure": "a calculated one from the Materials Project"}, "values": {"filled_shells": {"Y 4d": {"electrons_per_atom": 1.7, "centre_eV": -3.02, "lower_mark_eV": -6.7, "upper_mark_eV": -1.0}, "Rh 4d": {"electrons_per_atom": 8.2, "centre_eV": -3.37, "lower_mark_eV": -6.4, "upper_mark_eV": -1.4}, "B 2p": {"electrons_per_atom": 2.4, "centre_eV": -4.6, "lower_mark_eV": -6.9, "upper_mark_eV": -1.5}}, "states_at_the_fermi_level_per_eV_per_atom": 0.18, "mean_states_per_eV_per_atom_in_ranges_from_the_fermi_level": {"−1.5 to 0 eV": 0.42, "−0.3 to 0 eV": 0.18, "0 to 0.3 eV": 0.23, "0 to 1.5 eV": 0.38}, "shares_at_the_fermi_level_percent": {"Rh 4d": 51, "B 2p": 19, "Y 4d": 15, "the rest": 15}, "states_at_the_fermi_level_per_eV_per_atom_of_its_element": {"Y 4d": 0.23, "Rh 4d": 0.17, "B 2p": 0.098}}, "ground_state": {"method": "r²SCAN", "program": "our DFT code", "energy_above_hull_meV_per_atom": 0, "magnetic_order": "none"}, "notes_on_the_results": {"notes": ["Within 1.5 eV of the Fermi level the density of states, per eV and atom and averaged over about 0.1 eV, is highest (1.09) at the lower end of that range. Within 1.5 eV of the Fermi level it is lowest (0.17) at −0.25 eV."]}, "run_times": {"this_property": ["Our DFT code, r²SCAN single point with density of states (17 atoms, 256 k-points, 1,568-point k-mesh for the density of states): 24 s on 16 vCPUs (AMD EPYC)."]}}